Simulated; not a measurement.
{"formula": "NiTc2O8", "space_group": "P-3m1", "property": "refractive index and optical absorption", "method": {"name": "r²SCAN+U+rVV10 by independent particles, moved to HSE06's gap, without excitons, local fields, phonons or spin–orbit coupling", "program": "dft", "known_error": "We have no test on magnets, and in our tests on 54 other crystals with direct gaps over 1.2 eV, it missed the refractive index measured below the gap by 3% on average."}, "notes": ["In a magnet one shift for all transitions is crude, and those within an ion's own shell, which colour many such crystals, are missing. Local fields would lower the index and the absorption most for light polarised perpendicular to its layers. In our tests on four layered semiconductors, that index less the one within the layers was 0.2 to 0.6 too high, so a large birefringence may be half the real one, and a small one many times too small or of the wrong sign.", "The onsets share the error of HSE06's gap. In our tests on 44 magnetic insulators of 3d metals, HSE06 missed the measured gap, mostly an edge of absorption, by 0.7 eV on average, and was usually too wide.", "The remaining notes are on the crystal's structure and ground state.", "In our tests on oxides of divalent Mn or Ni, the gap in r²SCAN with a U was mostly too narrow, by up to 1.8 eV.", "r²SCAN+U+rVV10 can choose the wrong magnetic order, or give one to a crystal that really has none."], "caution": "The crystal's structure or ground state is in some doubt; see the notes after the results.", "structure": {"cell": {"a": 5.638, "c": 5.945}, "sites": [["Ni", "1a", 0, 0, 0], ["Tc", "2d", "1/3", "2/3", 0.2897], ["O", "2d", "1/3", "2/3", 0.5743], ["O", "6i", 0.1672, 0.8328, 0.1952]], "relaxed_in": "r²SCAN+U+rVV10 (U = 2.4 eV on Ni)", "starting_structure": "a guess, made by putting other elements into another crystal's structure, and relaxing or resizing it with learned potentials"}, "values": {"refractive_index_at_long_wavelengths": 2.14, "electronic_permittivity": 4.58, "refractive_index_at_589_nm": 2.24, "refractive_index_at_589_nm_by_polarisation": {"across c": 2.24, "along c": 2.22}, "birefringence_at_long_wavelengths": 0.016, "birefringence_at_589_nm": 0.026, "abbe_number": 16, "onset_of_direct_absorption_at_1_per_μm_eV": 4.24, "onset_above_band_gap_eV": 0.06, "onset_of_direct_absorption_at_10_per_μm_eV": 4.38, "direct_absorption_at_589_nm_per_μm": 0, "efficiency_of_an_ideal_solar_cell_0.5_μm_thick_by_direct_absorption_percent": 0.0}, "ground_state": {"method": "r²SCAN+U+rVV10", "program": "dft", "energy_above_hull_meV_per_atom": 0, "magnetic_order": "ferromagnetic", "kind_of_order_is_decided_in_this_method": false}, "notes_on_the_results": {"notes": ["Every transition is moved up by 0.82 eV, which makes the least direct gap 4.21 eV, as in HSE06. The band gap in HSE06 is 4.18 eV, and without a phonon or the flip of a spin nothing is absorbed between the two.", "The transition across r²SCAN+U+rVV10's least direct gap, at L, is weak: its Kane energy 2|p|²/m is 0.11 eV, as a mean over polarisations (0.17 across c and 0.00 along c). The first transition at that point whose mean Kane energy is 1 eV or more lies 0.26 eV higher.", "Some polarisation reaches 1 per μm at 4.23 eV, and at 4.38 eV all of them do, a spread of 0.15 eV. By axis, it is first reached at 4.23 eV across c and 4.38 eV along c.", "Up to 11 eV, the mean ε₂, smoothed by 0.1 eV, has peaks of 10 at 5.0 eV, 6.2 at 7.0 eV, 3.2 at 9.4 eV and 3.1 at 10.3 eV.", "The remaining notes are on the crystal's structure and ground state.", "The crystal's relaxation began in space group P-3 with 11 atoms in the primitive cell, and ended within 0.03 Å of the higher symmetry of space group P-3m1.", "The magnetic order is undecided, since the lowest states are too close to rank with confidence."]}, "run_times": {"this_property": ["HSE06 single point with band energies (11 atoms, 4×4×4 k-mesh, bands at 1 k-point, spin-polarised): 29 s on 16 vCPUs (Intel Xeon).", "r²SCAN+U+rVV10 single point with independent-particle optics (11 atoms, 392 k-points, 99 bands, k·p interpolation between the k-points, spin-polarised): 47 s on 16 vCPUs (Intel Xeon).", "r²SCAN+U+rVV10 single point with independent-particle optics (11 atoms, 392 k-points, 1 k-point for the optics, 34 empty bands, spin-polarised): 30 s on 16 vCPUs (Intel Xeon).", "Together these used 28 vCPU-minutes."]}}